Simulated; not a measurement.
{"material": "amorphous Zr₀.₇Si₀.₃O₂ on monolayer WSe₂", "family": "amorphous insulators on monolayer channels", "design": {"channel": "WSe2", "host": "Zr", "guest": "Si", "share": 0.3, "nitrogen": 0}, "what": "one periodic stack of amorphous Zr₀.₇Si₀.₃O₂ and monolayer WSe₂, with two interfaces", "formula": "W12Zr28H8O84Se24Si12", "method": "A stack is periodic, with one perfect trigonal prismatic sheet of 12 formula units between the two faces of a film of the insulator. The film was melted and quenched alone by the learned potential PET-MAD, with every mass set to 25 u, and four hydrogens on each face, which extra anions balance (two H₂O in an oxide). Restraints kept it within 21 Å, the anions apart, and each hydrogen on an anion near its face. That potential, with D3's dispersion, laid the sheet on the film and set the stack's height. Then r²SCAN+rVV10 relaxed its atoms for up to about eight steps at Γ, and r²SCAN at one other k-point lined up the sheet and the film's middle by the potentials at their atoms. The insulator's edges are medians over 6 cells of the glass alone, which PET-MAD quenched and r²SCAN relaxed. They are from PBE0 with 1/ε∞ of exact exchange, in one snapshot of PET-MAD's zero-point and 300 K vibrations. The sheet is cut from the 2H crystal, as r²SCAN+rVV10 relaxes that. Its edges are the free sheet's in HSE06, each moved as spin–orbit coupling moves r²SCAN's. The code is our DFT code, but for the crystal, the spin–orbit shifts and the glass's ε∞, which are VASP's.", "check_against_measurements": {"summary": "This method failed its check, against 20 barriers for holes by photoemission on MoS₂ and WS₂ of one or more layers. A change of insulator was 1.31 eV off (root mean square), where 0.5 was allowed and predicting no change gives 1.28. The values were 1.0 eV off, and the worst, one each of TiO₂ and ZnO, 2.5 eV. Three changes of channel on silica were 0.95 eV off, against 0.57. Six conduction edges by internal photoemission were from 0.4 eV too low to 1.4 eV too high. These figures are from before hydrogen was tethered to the anions in the melt. The channel's gap, which the barrier for electrons subtracts, is unchecked, as are the density, the permittivity and the bonds.", "properties": {}}, "caveats": ["The barriers rest on the dipoles of the film's faces, which the potential and the assumed amount of hydrogen set, and the standard errors leave that out. The potential feels no long-range field, and nothing keeps a film unpolarised. So a stack's barriers are for the film's middle, between faces whose own can differ by 2 eV. An insulator that is grown on a sheet may meet it quite differently, and its screening of the sheet's gap isn't included.", "A stack has a gap if r²SCAN gives it over 0.3 eV at its one k-point. The others are averaged in, and the mean is unsound if they are the majority.", "By our own rule, a cell is partly crystallised if its cations' strongest Bragg peak is over half a perfect crystal's. Glassy ones have 0.15 to 0.4 of it, and some lie between.", "The hybrid's gaps of these glasses can miss those of real films by about 2 eV either way. Silica's is 9.9 eV against a measured 8.9 (Afanas'ev and Stesmans, 2000).", "The quick quench leaves defects in some films, such as molecules of water, or silicon with under four anions."], "this_stack": {"electron_barrier_ev": 1.778, "hole_barrier_ev": 2.682, "r2scan_gap_at_one_k_point_ev": 2.241}, "mean_of_all_stacks": {"electron_barrier_ev": 1.121, "hole_barrier_ev": 3.341, "percent_with_a_gap": 100.0}, "partly_crystallised": false, "strongest_bragg_peak_of_the_cations": 0.202, "closest_pair_across_without_hydrogen": {"atoms": "Se–O", "angstrom": 3.13}, "hydrogens_on_no_anion": 0, "oxygens_with_two_or_more_hydrogens": 0, "silicons_with_under_four_anions": 0, "quench_ps": 14.7, "structure_from_learned_potential": {"lattice_angstrom": [[11.424, 0.0, 0.0], [-5.712, 9.894, 0.0], [0.0, 0.0, 25.563]], "sites_fractional": [["W", 0.161, 0.6602, 0.0771], ["Se", 0.8295, 0.3273, 0.0102], ["Se", 0.8322, 0.3305, 0.1384], ["W", 0.3289, 0.9935, 0.077], ["Se", 0.9977, 0.6623, 0.0106], ["Se", 0.9941, 0.6602, 0.1416], ["W", 0.1633, 0.1612, 0.0758], ["Se", 0.8299, 0.8276, 0.0112], ["Se", 0.8289, 0.8276, 0.1414], ["W", 0.3307, 0.4939, 0.0756], ["Se", 0.9962, 0.1596, 0.0104], ["Se", 0.9969, 0.1626, 0.1406], ["W", 0.4959, 0.8271, 0.0771], ["Se", 0.1644, 0.4962, 0.0105], ["Se", 0.164, 0.4935, 0.14], ["W", 0.4965, 0.3278, 0.0757], ["Se", 0.1634, 0.9935, 0.0113], ["Se", 0.1624, 0.9949, 0.1415], ["W", 0.6632, 0.6607, 0.076], ["Se", 0.3298, 0.3271, 0.0104], ["Se", 0.33, 0.3274, 0.1408], ["W", 0.8301, 0.9943, 0.0764], ["Se", 0.4969, 0.6623, 0.0111], ["Se", 0.4965, 0.66, 0.1413], ["W", 0.6636, 0.1605, 0.076], ["Se", 0.3268, 0.8249, 0.0136], ["Se", 0.3289, 0.827, 0.1424], ["W", 0.8301, 0.4965, 0.0749], ["Se", 0.4964, 0.1591, 0.0117], ["Se", 0.4978, 0.1618, 0.1412], ["W", 0.9959, 0.8272, 0.0765], ["Se", 0.6624, 0.4945, 0.0103], ["Se", 0.6632, 0.494, 0.1408], ["W", 0.998, 0.3281, 0.0747], ["Se", 0.6629, 0.9931, 0.0119], ["Se", 0.6638, 0.9951, 0.1416], ["Zr", 0.6042, 0.0971, 0.6106], ["O", 0.1946, 0.8671, 0.7272], ["Si", 0.1029, 0.1961, 0.3936], ["O", 0.7861, 0.127, 0.634], ["O", 0.8742, 0.0221, 0.8482], ["O", 0.5398, 0.9188, 0.6595], ["O", 0.9754, 0.8681, 0.7757], ["O", 0.1251, 0.4331, 0.5897], ["O", 0.6804, 0.4957, 0.6383], ["O", 0.6983, 0.0949, 0.7361], ["Zr", 0.3791, 0.9291, 0.5059], ["Zr", 0.2788, 0.2504, 0.7011], ["Zr", 0.6491, 0.2741, 0.4809], ["O", 0.702, 0.2061, 0.5466], ["Zr", 0.4945, 0.6316, 0.7965], ["O", 0.2748, 0.1166, 0.7637], ["Zr", 0.9669, 0.3911, 0.4251], ["Zr", 0.9467, 0.6955, 0.3555], ["Zr", 0.6775, 0.2378, 0.7799], ["Zr", 0.9393, 0.4971, 0.6856], ["O", 0.0646, 0.2883, 0.4291], ["Si", 0.3048, 0.9882, 0.7613], ["Zr", 0.2622, 0.5677, 0.5298], ["O", 0.9137, 0.1881, 0.5284], ["O", 0.3585, 0.4886, 0.4987], ["O", 0.7736, 0.5224, 0.3704], ["O", 0.8517, 0.7126, 0.5854], ["O", 0.08, 0.1917, 0.7406], ["Zr", 0.169, 0.429, 0.7581], ["O", 0.0673, 0.3843, 0.2563], ["Zr", 0.4544, 0.0623, 0.8716], ["Zr", 0.6961, 0.9518, 0.8149], ["Si", 0.8117, 0.8244, 0.4462], ["Si", 0.7006, 0.6296, 0.6097], ["O", 0.0764, 0.4767, 0.4964], ["O", 0.5868, 0.613, 0.5677], ["O", 0.242, 0.3016, 0.3633], ["O", 0.4867, 0.4282, 0.4143], ["O", 0.5584, 0.2362, 0.41], ["O", 0.6091, 0.2194, 0.3177], ["Zr", 0.5718, 0.7901, 0.6], ["O", 0.6175, 0.7865, 0.3084], ["O", 0.3762, 0.0178, 0.5787], ["Zr", 0.7397, 0.0462, 0.503], ["Zr", 0.9113, 0.1085, 0.6818], ["O", 0.021, 0.3595, 0.6874], ["Si", 0.6108, 0.3667, 0.6767], ["O", 0.2832, 0.6687, 0.2937], ["Zr", 0.443, 0.741, 0.3384], ["Si", 0.1328, 0.3664, 0.6432], ["O", 0.769, 0.9104, 0.556], ["O", 0.6637, 0.6717, 0.7588], ["O", 0.0271, 0.5577, 0.8709], ["O", 0.4816, 0.3553, 0.7055], ["O", 0.9579, 0.349, 0.345], ["O", 0.8391, 0.8056, 0.3854], ["O", 0.7781, 0.2028, 0.4336], ["O", 0.7042, 0.6808, 0.4696], ["O", 0.2345, 0.9597, 0.4788], ["Si", 0.1095, 0.9493, 0.4455], ["Si", 0.1075, 0.7751, 0.6789], ["O", 0.4761, 0.4317, 0.318], ["O", 0.7708, 0.2293, 0.2494], ["Zr", 0.0908, 0.5414, 0.3118], ["O", 0.0636, 0.362, 0.8257], ["Zr", 0.3721, 0.2741, 0.8311], ["O", 0.9008, 0.798, 0.2943], ["Zr", 0.5966, 0.3772, 0.355], ["O", 0.7307, 0.3861, 0.7198], ["O", 0.0919, 0.2089, 0.6385], ["Si", 0.2424, 0.0186, 0.6035], ["Zr", 0.909, 0.1982, 0.29], ["Zr", 0.6175, 0.0944, 0.38], ["O", 0.4701, 0.9053, 0.3742], ["O", 0.0476, 0.5808, 0.3859], ["O", 0.5832, 0.7759, 0.85], ["O", 0.4838, 0.4812, 0.8541], ["O", 0.4525, 0.0229, 0.7355], ["O", 0.5421, 0.8405, 0.7571], ["O", 0.9424, 0.6953, 0.6929], ["O", 0.5753, 0.2295, 0.6472], ["O", 0.3855, 0.6699, 0.5915], ["O", 0.1359, 0.0964, 0.4282], ["O", 0.7429, 0.0643, 0.3347], ["Zr", 0.5392, 0.5128, 0.4907], ["Zr", 0.8305, 0.7916, 0.7201], ["O", 0.1398, 0.8659, 0.627], ["O", 0.8207, 0.3511, 0.828], ["O", 0.5609, 0.9388, 0.555], ["O", 0.1394, 0.0335, 0.5645], ["O", 0.9595, 0.8836, 0.4801], ["O", 0.0178, 0.504, 0.7645], ["O", 0.5194, 0.2322, 0.8111], ["Si", 0.9829, 0.4459, 0.8246], ["O", 0.0864, 0.8499, 0.3973], ["O", 0.1273, 0.6472, 0.6696], ["O", 0.5522, 0.0485, 0.4678], ["O", 0.3933, 0.1863, 0.8975], ["O", 0.9215, 0.9465, 0.6546], ["O", 0.8837, 0.4285, 0.6159], ["Zr", 0.9393, 0.9096, 0.5748], ["O", 0.0003, 0.635, 0.2891], ["O", 0.3788, 0.5693, 0.3778], ["O", 0.6268, 0.0789, 0.8363], ["Zr", 0.9252, 0.362, 0.5495], ["O", 0.7598, 0.9332, 0.4473], ["O", 0.1673, 0.1578, 0.8543], ["O", 0.3155, 0.7422, 0.4948], ["O", 0.8818, 0.027, 0.2576], ["Si", 0.5496, 0.958, 0.7209], ["O", 0.3211, 0.3771, 0.7772], ["O", 0.2879, 0.1247, 0.6511], ["O", 0.6804, 0.7276, 0.6524], ["O", 0.9893, 0.1094, 0.3497], ["O", 0.268, 0.4273, 0.6796], ["O", 0.8305, 0.9704, 0.7466], ["O", 0.842, 0.4173, 0.4853], ["O", 0.3149, 0.6057, 0.7782], ["O", 0.5622, 0.3645, 0.5153], ["O", 0.3096, 0.9496, 0.8218], ["Si", 0.3886, 0.4354, 0.3682], ["Zr", 0.0141, 0.0451, 0.7982], ["Zr", 0.8123, 0.9137, 0.3211], ["O", 0.4534, 0.9257, 0.9186], ["H", 0.9313, 0.7961, 0.2595], ["H", 0.8057, 0.3103, 0.2288], ["H", 0.1164, 0.4061, 0.2237], ["H", 0.6656, 0.2226, 0.2863], ["H", 0.1467, 0.1501, 0.891], ["H", 0.5421, 0.5134, 0.8842], ["H", 0.4831, 0.8613, 0.9127], ["H", 0.1217, 0.6239, 0.8721]]}, "structure_after_r2scan": {"lattice_angstrom": [[11.424, 0.0, 0.0], [-5.712, 9.894, 0.0], [0.0, 0.0, 25.563]], "sites_fractional": [["W", 0.1694, 0.7111, 0.0712], ["Se", 0.8368, 0.3773, 0.0059], ["Se", 0.8384, 0.3799, 0.1357], ["W", 0.3366, 0.0447, 0.0717], ["Se", 0.0035, 0.7114, 0.0055], ["Se", 0.003, 0.7108, 0.1367], ["W", 0.1695, 0.2106, 0.0715], ["Se", 0.8366, 0.8775, 0.0059], ["Se", 0.836, 0.8769, 0.1368], ["W", 0.3368, 0.5441, 0.0712], ["Se", 0.003, 0.2102, 0.0058], ["Se", 0.0027, 0.2105, 0.1367], ["W", 0.5033, 0.8777, 0.0713], ["Se", 0.1704, 0.5445, 0.0058], ["Se", 0.1705, 0.5446, 0.1364], ["W", 0.5035, 0.3773, 0.0716], ["Se", 0.1695, 0.0439, 0.0063], ["Se", 0.1694, 0.044, 0.137], ["W", 0.6698, 0.7109, 0.0712], ["Se", 0.3365, 0.3768, 0.006], ["Se", 0.3365, 0.3775, 0.1368], ["W", 0.8363, 0.0437, 0.0715], ["Se", 0.5029, 0.7107, 0.0059], ["Se", 0.5033, 0.711, 0.1367], ["W", 0.6708, 0.2103, 0.072], ["Se", 0.3361, 0.8786, 0.0062], ["Se", 0.3364, 0.8773, 0.1368], ["W", 0.8369, 0.5453, 0.0708], ["Se", 0.5052, 0.2107, 0.0069], ["Se", 0.5039, 0.2109, 0.1372], ["W", 0.0029, 0.8771, 0.0714], ["Se", 0.6692, 0.5438, 0.0058], ["Se", 0.6703, 0.5447, 0.1366], ["W", 0.0042, 0.3776, 0.071], ["Se", 0.6705, 0.0445, 0.006], ["Se", 0.6697, 0.0429, 0.1371], ["Zr", 0.6106, 0.0897, 0.6139], ["O", 0.1979, 0.8557, 0.7251], ["Si", 0.1044, 0.188, 0.3943], ["O", 0.7967, 0.1241, 0.6307], ["O", 0.8338, 0.9764, 0.8532], ["O", 0.5563, 0.9123, 0.6642], ["O", 0.9665, 0.8577, 0.7784], ["O", 0.1251, 0.4185, 0.5923], ["O", 0.679, 0.4873, 0.6406], ["O", 0.7101, 0.1092, 0.7317], ["Zr", 0.3775, 0.9207, 0.5083], ["Zr", 0.272, 0.2322, 0.7041], ["Zr", 0.6487, 0.2636, 0.4824], ["O", 0.7014, 0.1949, 0.5482], ["Zr", 0.4838, 0.5683, 0.7955], ["O", 0.2803, 0.1011, 0.7647], ["Zr", 0.9668, 0.3809, 0.4266], ["Zr", 0.9472, 0.6865, 0.3567], ["Zr", 0.6765, 0.2291, 0.7839], ["Zr", 0.9343, 0.4838, 0.6875], ["O", 0.0667, 0.281, 0.4298], ["Si", 0.31, 0.9736, 0.7601], ["Zr", 0.2609, 0.5577, 0.5325], ["O", 0.9132, 0.1764, 0.5281], ["O", 0.3591, 0.4836, 0.4991], ["O", 0.7748, 0.5135, 0.3726], ["O", 0.85, 0.7012, 0.5854], ["O", 0.0732, 0.1794, 0.7458], ["Zr", 0.1622, 0.4105, 0.7614], ["O", 0.0785, 0.3761, 0.2597], ["Zr", 0.4501, 0.0338, 0.8717], ["Zr", 0.6398, 0.8943, 0.8382], ["Si", 0.8104, 0.8142, 0.4469], ["Si", 0.6993, 0.619, 0.61], ["O", 0.0753, 0.4642, 0.4993], ["O", 0.5844, 0.6015, 0.5686], ["O", 0.2445, 0.2933, 0.3643], ["O", 0.4871, 0.4163, 0.4156], ["O", 0.5631, 0.229, 0.4107], ["O", 0.6154, 0.212, 0.318], ["Zr", 0.571, 0.7803, 0.602], ["O", 0.621, 0.7781, 0.3098], ["O", 0.3723, 0.0066, 0.5806], ["Zr", 0.7374, 0.0346, 0.5041], ["Zr", 0.9099, 0.0988, 0.6832], ["O", 0.0198, 0.3471, 0.6891], ["Si", 0.6071, 0.3564, 0.6783], ["O", 0.2849, 0.66, 0.2959], ["Zr", 0.4464, 0.733, 0.3394], ["Si", 0.1354, 0.3562, 0.6464], ["O", 0.7671, 0.8991, 0.5563], ["O", 0.6587, 0.649, 0.7567], ["O", 0.0332, 0.5632, 0.8693], ["O", 0.4766, 0.3444, 0.7068], ["O", 0.9525, 0.3387, 0.3463], ["O", 0.8401, 0.7974, 0.3864], ["O", 0.777, 0.1898, 0.4353], ["O", 0.7032, 0.6702, 0.4703], ["O", 0.232, 0.9497, 0.481], ["Si", 0.1086, 0.9399, 0.4466], ["Si", 0.1032, 0.7628, 0.6784], ["O", 0.4794, 0.4252, 0.3194], ["O", 0.777, 0.226, 0.2471], ["Zr", 0.0927, 0.5318, 0.314], ["O", 0.0595, 0.3546, 0.8301], ["Zr", 0.351, 0.2331, 0.8355], ["O", 0.9044, 0.7905, 0.2956], ["Zr", 0.5992, 0.3681, 0.3551], ["O", 0.7256, 0.3775, 0.722], ["O", 0.0983, 0.199, 0.6432], ["Si", 0.239, 0.0075, 0.605], ["Zr", 0.9101, 0.1915, 0.2893], ["Zr", 0.6203, 0.0856, 0.3806], ["O", 0.4733, 0.8965, 0.3758], ["O", 0.0497, 0.5708, 0.388], ["O", 0.5545, 0.6989, 0.8535], ["O", 0.4801, 0.4337, 0.8574], ["O", 0.4608, 0.0199, 0.7352], ["O", 0.5502, 0.8516, 0.767], ["O", 0.9405, 0.6863, 0.6946], ["O", 0.5739, 0.2219, 0.6469], ["O", 0.3846, 0.6596, 0.5945], ["O", 0.1358, 0.0874, 0.4291], ["O", 0.7449, 0.0562, 0.3346], ["Zr", 0.5375, 0.5022, 0.4916], ["Zr", 0.8249, 0.7807, 0.7204], ["O", 0.1323, 0.8526, 0.6261], ["O", 0.8203, 0.3515, 0.8302], ["O", 0.5596, 0.9307, 0.5583], ["O", 0.1388, 0.0278, 0.5662], ["O", 0.9581, 0.8741, 0.4809], ["O", 0.0201, 0.4931, 0.7654], ["O", 0.5111, 0.2076, 0.8181], ["Si", 0.9828, 0.4423, 0.8266], ["O", 0.0875, 0.8405, 0.3986], ["O", 0.1196, 0.633, 0.6684], ["O", 0.5507, 0.0388, 0.4698], ["O", 0.3584, 0.1292, 0.8982], ["O", 0.9216, 0.9377, 0.6536], ["O", 0.8801, 0.4137, 0.6183], ["Zr", 0.9383, 0.8992, 0.5753], ["O", 0.0001, 0.6235, 0.2911], ["O", 0.3831, 0.5618, 0.3796], ["O", 0.6305, 0.0757, 0.8379], ["Zr", 0.924, 0.3476, 0.5517], ["O", 0.7568, 0.9218, 0.4481], ["O", 0.1422, 0.1278, 0.8563], ["O", 0.3136, 0.7333, 0.4983], ["O", 0.8843, 0.0208, 0.2583], ["Si", 0.5677, 0.962, 0.725], ["O", 0.3143, 0.3519, 0.7818], ["O", 0.2835, 0.1072, 0.6547], ["O", 0.6807, 0.7181, 0.6527], ["O", 0.9909, 0.102, 0.3504], ["O", 0.2676, 0.4151, 0.6843], ["O", 0.8243, 0.9574, 0.7426], ["O", 0.842, 0.4048, 0.4869], ["O", 0.3221, 0.5821, 0.7776], ["O", 0.5624, 0.3549, 0.5164], ["O", 0.3134, 0.9249, 0.8193], ["Si", 0.3909, 0.4268, 0.3695], ["Zr", 0.9788, 0.0227, 0.8022], ["Zr", 0.8159, 0.9076, 0.3217], ["O", 0.4815, 0.8755, 0.8955], ["H", 0.9345, 0.7863, 0.261], ["H", 0.8049, 0.3049, 0.2256], ["H", 0.1339, 0.3976, 0.2289], ["H", 0.6702, 0.2156, 0.2861], ["H", 0.1327, 0.0976, 0.8921], ["H", 0.5369, 0.4778, 0.8872], ["H", 0.425, 0.7814, 0.905], ["H", 0.1194, 0.6424, 0.8626]]}, "definitions": "The barrier for holes is the channel's valence edge less the insulator's, and that for electrons is the insulator's conduction edge less the channel's. By our own rule, the glass's valence edge passes over one filled level for every 20 anions, which in oxides usually puts it 0.2 to 0.7 eV under the highest, and with nitrogen can put it further. Its conduction edge passes over up to as many empty levels that are spread over fewer than ten atoms.", "run_times": ["r²SCAN and HSE06 on the channel in our DFT code, 2 runs (3 to 12 atoms): 24 to 45 s each on 16 vCPUs (AMD EPYC, Intel Xeon).", "melt, quench and vibrations of the glass with PET-MAD, 6 runs (102 atoms): 1,764 to 1,959 s each on 4 vCPUs (AMD EPYC).", "r²SCAN relaxation of the glass in our DFT code, 6 runs (102 atoms): 129 to 312 s each on 16 vCPUs (AMD EPYC, Intel Xeon).", "levels of the glass in our DFT code, once with HSE06 and twice with dielectric-dependent PBE0, 6 runs (102 atoms): 191 to 314 s each on 16 vCPUs (AMD EPYC, Intel Xeon).", "melt and quench of the film with PET-MAD, 16 runs (132 atoms): 923 to 4,598 s each on 4 vCPUs (AMD EPYC, Intel Xeon).", "relaxation of the sheet on the film with PET-MAD and D3, 16 runs (168 atoms): 529 to 908 s each on 4 vCPUs (AMD EPYC).", "r²SCAN+rVV10 relaxation of the stack in our DFT code, 16 runs (168 atoms): 75 to 250 s each on 16 vCPUs (AMD EPYC, Intel Xeon)."]}